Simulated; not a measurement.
{"formula": "CuAuIn2S4", "space_group": "Fmm2", "property": "point defect", "of": {"defect": "interstitial H"}, "method": {"name": "HSE06 supercell at one k-point, with the atoms held where r²SCAN left them after a search in PBEsol, and corrected for its size", "program": "VASP 6.6.1, with our DFT code for the band gap and the permittivities, our DFT code for the step to the valence-band top, and pydefect 0.10.1 for the correction", "known_error": "Hydrogen's levels were 0.09 eV from measured ones on average in eight semiconductors. Any check of this hybrid's levels against measurement, here or in the notes, used r²SCAN's step from the supercell's highest filled level to the valence-band top. None was repeated with the hybrid's own step, which is used here. That step is calculated in our DFT code, and is taken to be the same in VASP."}, "notes": ["Charges from +1 to −1 were calculated, in a supercell of 48 atoms whose images lie 10.6 Å apart. There, at one mean-value k-point, away from Γ, VASP relaxed 13 defect structures with PBEsol, and then, with r²SCAN, the best at each charge that the defect held. A relaxation stops, often at its first step in the second functional, once it is predicted to gain under 4 meV more in the first or 8 meV in the second, and that gain is counted. One that runs out of steps may have up to 50 meV left. The size correction (after Kumagai and Oba) uses a static permittivity of 10.2 to 12.8 by axis.", "Only its likeliest places were calculated, so a lower one may have been missed. Only the nearest neighbours are listed, so longer bonds may be left out.", "The remaining notes are on the crystal's structure and ground state.", "r²SCAN puts Cu's and Ag's filled d levels too high, so such a compound's gap is typically 0.6 to 1.1 eV too narrow, and can close."], "caution": "Some of these results are doubtful; see the notes after them.", "structure": {"cell": {"a": 7.994, "b": 7.987, "c": 11.441}, "sites": [["Cu", "4a", 0, 0, 0], ["Au", "4a", 0, 0, 0.4008], ["In", "8b", 0.25, 0.25, 0.2263], ["S", "8c", 0, 0.2469, 0.0972], ["S", "8d", 0.2151, 0, 0.8612]], "relaxed_in": "r²SCAN", "starting_structure": "a calculated one from the Alexandria database"}, "values": {"host_band_gap_eV": 1.75, "stable_charges": [1, -1], "further_charges_may_be_stable": true, "transition_levels": [{"charges": "+1/-1", "above_valence_band_eV": 1.64, "below_conduction_band_eV": 0.11}]}, "ground_state": {"method": "r²SCAN", "program": "our DFT code", "energy_above_hull_meV_per_atom": 51, "magnetic_order": "none"}, "notes_on_the_results": {"notes": ["VASP then ran HSE06 on three of the defect's structures and on the perfect cell, with the atoms held. Those are the states that were stable in r²SCAN or might become so, and the hybrid hasn't tested any other charge. The valence-band top is the perfect cell's highest level, moved by HSE06's own step from its k-point to the true top, and the gap of 1.8 eV is HSE06's by our DFT code. These values leave out spin–orbit coupling, which hardly changes the ground state's gap. The step from the perfect cell's highest filled level to the valence-band top is 0.11 eV, by two HSE06 runs in our DFT code on r²SCAN's structures: the perfect supercell at its one k-point, and the crystal's own cell on a k-mesh. Having only one k-point shifts that level, usually downwards through the exact exchange, and counting the step from it cancels that error.", "As the Fermi level rises through the gap, the defect's charge goes from +1 to −1. (+1/−1) lies 1.64 eV above the valence-band top and 0.11 eV below the conduction-band bottom. It takes more than one electron at once, but there the charge 0 lies 0.09 eV higher by a hydrogen-like estimate, so near that a negative U isn't shown.", "Counting from the valence-band top, the study from r²SCAN's energies, in the same gap, has (+1/−1) at 1.59 eV.", "At a charge of +1, it has 1 S at 1.40 Å. At a charge of −1, it has 2 In at 1.90 Å.", "The level (+1/−1) lies so near the conduction-band bottom that the charge −1 may not be stable."]}, "run_times": {"this_property": ["Our DFT code, r²SCAN single point (8 atoms, 4×4×4 k-mesh): 11 s on 4 vCPUs (Intel Xeon).", "Our DFT code, HSE06 single point with band energies (8 atoms, 75 k-points, bands at 1 k-point): 56 s on 16 vCPUs (Intel Xeon).", "Our DFT code, r²SCAN single point with band energies (8 atoms, 5×5×5 k-mesh, bands at 4 k-points): 10 s on 4 vCPUs (Intel Xeon).", "Our DFT code, r²SCAN DFPT Γ-point phonons, permittivity and Born charges with their ground state (8 atoms, 128 k-points, 432-point k-mesh for the density and further k-points of its own for the field's response): 2.1 min on 16 vCPUs (Intel Xeon).", "pydefect, finite-size charge corrections, 15 runs: 2 to 3 s each on 4 vCPUs (AMD EPYC), summing to 39 s.", "Our DFT code, HSE06 single point of the perfect supercell for the step to the valence-band top (48 atoms, 1 k-point): 14 s on 16 vCPUs (Intel Xeon).", "Our DFT code, HSE06 single point with band edges for the step to the valence-band top (8 atoms, 125 k-points): 16 s on 16 vCPUs (Intel Xeon).", "Its runs, timed or not, include those on the perfect crystal, and the semilocal search for the defect's structures."]}}